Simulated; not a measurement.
{"formula": "CsMgVI6", "space_group": "C2", "property": "refractive index and optical absorption", "method": {"name": "r²SCAN+U+rVV10 by independent particles, moved to HSE06's gap, without excitons, local fields, phonons or spin–orbit coupling", "program": "dft", "known_error": "We have no test on magnets, and in our tests on 54 other crystals with direct gaps over 1.2 eV, it missed the refractive index measured below the gap by 3% on average."}, "notes": ["In a magnet one shift for all transitions is crude, and those within an ion's own shell, which colour many such crystals, are missing. If p, d or f levels of I form a band edge, spin–orbit coupling mixes them, which can brighten a weak or forbidden transition, though not one that parity forbids, and can shrink the spread between polarisations.", "HSE06 can hold up moments and open a false gap in a compound that is really a metal, as many with one d electron or a mixed valence are.", "The onsets share the error of HSE06's gap. In our tests on 44 magnetic insulators of 3d metals, HSE06 missed the measured gap, mostly an edge of absorption, by 0.7 eV on average, and was usually too wide.", "Coordinates of k are in the reciprocal axes of the conventional cell.", "The remaining notes are on the crystal's structure and ground state.", "The crystal's structure is within 0.1 Å of space group P312.", "In our tests on five chlorides and bromides, the gap in r²SCAN with a U was up to 1.5 eV too narrow.", "With spin–orbit coupling a gap in r²SCAN+U+rVV10 is usually too narrow, so it needn't be nearer the real one than the gap without.", "r²SCAN+U+rVV10 can choose the wrong magnetic order, or give one to a crystal that really has none.", "With a U, an order of the d orbitals can distort a crystal far more than it really does."], "caution": "Some of these results are doubtful; see the notes after them.", "values": {"refractive_index_at_long_wavelengths": 1.98, "electronic_permittivity": 3.9, "refractive_index_at_589_nm": 2.08, "refractive_index_at_589_nm_by_polarisation": {"perpendicular to the bc plane": 1.78, "along c": 2.08, "along b": 2.36}, "birefringence_at_long_wavelengths": 0.07, "birefringence_at_589_nm": 0.582, "abbe_number": null, "onset_of_direct_absorption_at_1_per_μm_eV": 1.97, "onset_above_band_gap_eV": 0.14, "onset_of_direct_absorption_at_10_per_μm_eV": 3.22, "direct_absorption_at_589_nm_per_μm": 3.5, "efficiency_of_an_ideal_solar_cell_0.5_μm_thick_by_direct_absorption_percent": 20.8}, "structure": {"cell": {"a": 7.301, "b": 12.646, "c": 8.626, "beta": 90.37}, "sites": [["Cs", "2a", 0, 0, 0], ["Mg", "2b", 0, 0.3324, 0.5], ["V", "2b", 0, 0.6681, 0.5], ["I", "4c", 0.1327, 0.5052, 0.6897], ["I", "4c", 0.1727, 0.8144, 0.6884], ["I", "4c", 0.1893, 0.1778, 0.6882]], "relaxed_in": "r²SCAN+U+rVV10 (U = 1 eV on V)", "starting_structure": "a calculated one from the Alexandria database"}, "ground_state": {"method": "r²SCAN+U+rVV10", "program": "dft", "energy_above_hull_meV_per_atom": 67, "magnetic_order": "ferromagnetic", "kind_of_order_is_decided_in_this_method": false}, "notes_on_the_results": {"notes": ["Every transition is moved up by 0.92 eV, which makes the least direct gap 1.96 eV, as in HSE06. The band gap in HSE06 is 1.84 eV, and without phonons nothing is absorbed between the two.", "The transition across r²SCAN+U+rVV10's least direct gap, at the zone-boundary point k = (0, 1, 0), is weak: its Kane energy 2|p|²/m is 0.14 eV, as a mean over polarisations. No transition at that point up to 3.0 eV higher has a mean Kane energy of 1 eV.", "Some polarisation reaches 1 per μm at 1.96 eV, and at 2.17 eV all of them do, a spread of 0.21 eV. The first polarisation lies nearly perpendicular to the bc plane and the last at 11° from c, 85° apart.", "Up to 9 eV, the mean ε₂, smoothed by 0.1 eV, has peaks of 0.89 at 2.2 eV, 2.6 at 5.3 eV and 5.8 at 8.6 eV.", "Light of 589 nm lies above the direct gap, so the index there is the real part of a complex one, which we haven't tested and which can change fast with the wavelength. The mean index doesn't rise from 656 nm to 486, where it is 2.16 and 2.04, so it has no Abbe number.", "Sunlight (AM1.5G) offers 18.7 mA/cm² above the band gap of 1.84 eV, of which a film 500 nm thick on a mirror, with no reflection at its front, absorbs 14.8 by direct transitions. With only the radiative loss of a perfect absorber with that gap, a film's efficiency would be 20.8%.", "Spin–orbit coupling, which is left out, narrows the band gap by an estimated 0.24 eV, and may move the onsets by as much. The absorption at 589 nm could then be much stronger.", "The remaining notes are on the crystal's structure and ground state.", "The crystal's relaxation began in space group P312 with 9 atoms in the primitive cell, and didn't keep that symmetry.", "The magnetic order is undecided, since the lowest states are too close to rank with confidence. The spins lie 7.3 Å or more apart and hardly couple, so they would be paramagnetic at all but the lowest temperatures."]}, "run_times": {"this_property": ["HSE06 single point with band energies (9 atoms, 3×3×3 k-mesh, bands at 6 k-points, spin-polarised): 2.6 min on 16 vCPUs (Intel Xeon).", "r²SCAN+U+rVV10 single point with independent-particle optics (9 atoms, 108 k-points, 139 bands, k·p interpolation between the k-points, spin-polarised): 1.7 min on 16 vCPUs (Intel Xeon).", "r²SCAN+U+rVV10 single point with independent-particle optics (9 atoms, 108 k-points, 1 k-point for the optics, 23 empty bands, spin-polarised): 2.3 min on 16 vCPUs (Intel Xeon).", "Together these used 1.8 vCPU-hours."]}}